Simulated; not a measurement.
{"formula": "Ag2CdSiS4", "space_group": "Pmn2_1", "property": "point defect", "of": {"defect": "Ag vacancy"}, "method": {"name": "r²SCAN supercell at one k-point, searched from several starting structures in PBEsol, corrected for its size, and set against HSE06's band edges", "program": "VASP 6.6.1, with our DFT code for the band edges and the permittivity, and pydefect 0.10.1 for the correction", "known_error": "This sort of defect wasn't checked systematically, but donors' levels deeper than 0.1 eV were 0.4 eV from measured ones on average, and anion vacancies' 0.6 eV; formation energies were 0.5 eV off for Schottky and Frenkel pairs, nearly all in halides, and a like calculation of neutral oxygen vacancies was 0.8 eV off."}, "notes": ["Charges from +1 to −1 were calculated, in a supercell of 48 atoms whose images lie 9.7 Å apart. There, at one mean-value k-point, away from Γ, VASP relaxed eight defect structures with PBEsol, and then, with r²SCAN, the best at each charge that the defect held. A relaxation stops, often at its first step in the second functional, once it is predicted to gain under 4 meV more in the first or 8 meV in the second, and that gain is counted. One that runs out of steps may have up to 50 meV left. The size correction (after Kumagai and Oba) uses a static permittivity of 8.1 to 9.3 by axis.", "Only the nearest neighbours are listed, so longer bonds may be left out.", "The remaining notes are on the crystal's structure and ground state.", "r²SCAN puts Cu's and Ag's filled d levels too high, so such a compound's gap is typically 0.6 to 1.1 eV too narrow, and can close."], "caution": "Some of these results are doubtful; see the notes after them.", "structure": {"cell": {"a": 7.649, "b": 7.043, "c": 6.607}, "sites": [["Ag", "4b", 0.2397, 0.1732, 0], ["Cd", "2a", 0, 0.3631, 0.4813], ["Si", "2a", 0, 0.6766, 0.9833], ["S", "2a", 0, 0.3945, 0.8677], ["S", "2a", 0, 0.6814, 0.3056], ["S", "4b", 0.2263, 0.828, 0.8799]], "relaxed_in": "r²SCAN", "starting_structure": "a calculated one from the Materials Cloud three-dimensional crystals database, as copied in the data set Massive Atomic Diversity"}, "values": {"host_band_gap_eV": 2.2, "stable_charges": [0, -1], "further_charges_may_be_stable": true, "transition_levels": [{"charges": "0/-1", "above_valence_band_eV": null, "below_conduction_band_eV": null}], "formation_energy_with_fermi_level_at_valence_band_top_eV": {"+1": 1.11, "0": null, "-1": 1.09}, "formation_energy_with_fermi_level_in_mid_gap_eV": -0.01, "growth_for_these_energies": {"favours_the_defect": "most", "chemical_potentials_from_elements_at_0_K_eV": {"Ag": -0.33}, "in_equilibrium_with": ["elemental S", "solid SiS₂ from the Materials Project", "solid Cd₂SiS₄ from Alexandria"]}, "opposite_growth": {"chemical_potentials_from_elements_at_0_K_eV": {"Ag": 0.0}, "in_equilibrium_with": ["elemental Ag"], "adds_to_formation_energy_eV": 0.33}}, "ground_state": {"method": "r²SCAN", "program": "our DFT code", "energy_above_hull_meV_per_atom": 0, "magnetic_order": "none"}, "notes_on_the_results": {"notes": ["Aligned by the mean electrostatic potential, HSE06's valence-band top lies 0.50 eV below r²SCAN's, and its conduction-band bottom 0.20 eV above r²SCAN's, whose gap is 1.51 eV with the supercell's settings. Unless it is said below, a deep level stays put while those edges move, so its depth changes by that edge's shift.", "The level (0/−1) isn't settled: at a charge of 0, the search for a trapped hole found only one that has at most a quarter of its orbital on any one atom, and whose depth this method can't give. It isn't known whether the defect can turn positive.", "At a charge of −1, its 4 nearest S (at first 2.52 to 2.58 Å away) move about 0.15 Å inwards.", "At a charge of +1 it or the atoms near it can rearrange, but the best such structure that was found misses being stable by 0.19 eV where it comes nearest: one Ag atom nearby moves 1.0 Å away from the site, and then has 3 S at 2.48 to 2.72 Å, while one other Ag atom moves 0.6 Å away from the site.", "These further numbers aren't settled. At a charge of 0 the search for a trapped hole found one that is bound by 0.03 eV, but only 20% of it lies on its leading atom. The distortion that traps the hole costs 0.39 eV, so that its light would peak at 1.78 eV.", "These numbers aren't settled, and are only for information. With the Fermi level at the valence-band top, the formation energy came out at 0.92 eV or less at a charge of 0. A bound isn't a run's energy, but that of the next charge with a weakly bound carrier added.", "With the Fermi level less than 1.11 eV below the conduction-band bottom its energy is below zero, so it would form until it had pushed the Fermi level back."]}, "run_times": {"this_property": ["Our DFT code, r²SCAN single point (16 atoms, 36 k-points): 16 s on 4 vCPUs (AMD EPYC).", "Our DFT code, HSE06 single point (16 atoms, 36 k-points): 73 s on 16 vCPUs (AMD EPYC).", "Our DFT code, r²SCAN single point with band energies (16 atoms, 54 k-points, bands at 4 k-points): 20 s on 4 vCPUs (AMD EPYC).", "Our DFT code, r²SCAN DFPT Γ-point phonons, permittivity and Born charges with their ground state (16 atoms, 48 k-points, further k-points of its own for the field's response): 98 s on 16 vCPUs (AMD EPYC).", "pydefect, finite-size charge corrections, 11 runs: 2 s each on 4 vCPUs (Intel Xeon), summing to 22 s.", "Its runs, timed or not, include those on the perfect crystal, and any on an element, but not those behind its hull of competing phases."]}}